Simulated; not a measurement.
{"subject": "Segregation of Mg to the coincidence interface of Cu(111) with Ti-terminated TiN(111)", "series": ["Guests at the coincidence interface of Cu(111) with Ti-terminated TiN(111), in which the guest changes", "Mg at the interfaces of Cu (fcc), in which the other material or the faces that meet changes"], "method": "Plane-wave PAW r²SCAN, at a cutoff of 510 eV, with no spin–orbit coupling, zero-point energy or entropy. The periodic cell has 147 sites and one guest for every 0.66 nm² of the interface, 8.8 Å from its images. Its size is fixed, and its second interface, whose atoms are held, is 14.7 Å away across the Cu. The learned potential PET-MAD proposed forms at the interface from 19 starts. r²SCAN relaxed 6 of those forms, mostly the likeliest to be lowest. The perfect crystal, in a cell of 108 sites, was searched likewise. The starts had the guest both on sites and in holes, and an atom that it replaces goes to the perfect crystal. A guest beside a vacancy wasn't tried, and a large one may lie lower there. Nor was it tried on the sites of the TiN or inside that, where it may lie lower. Relaxations ran to 0.015 eV/Å, looser than the program's default, on 6 k-points with a Gaussian smearing of 0.25 eV. Each energy is a single point on 35 k-points, at a smearing of 0.15 eV, with a search for lower electronic states, extrapolated to no smearing. In those the program solves a few k-points and interpolates to the rest, which isn't its default, and the search's trials take a coarser mesh. The other cells' meshes are about as dense. The other methods are such single points on r²SCAN's lowest structures, scaled to their own volume of Cu: PBEsol (480 eV, lengths × 0.9964) and RPBE (480 eV, lengths × 1.0269). Neighbours are an element's atoms up to 1.25 times as far as its nearest. A Bader charge is left out where the program warned that the basins are ill-defined. A segregation energy is a form's energy less that of the guest's lowest form in the perfect crystal, so a negative one means that the interface binds it. Whether the guest would dissolve or precipitate isn't tested.", "known_errors": "In our tests on 6 cases at interfaces, twice the area moved the lowest segregation energy by 0.04 eV on average (8% of the mean size, and at most 0.11 eV), and the change in the work of separation by 0.07 eV on average (8% of the mean size, and at most 0.18 eV). Harder searches on other potentials found a form over 0.05 eV lower, in the bulk or at the interface, in none of 20 random cases, and on the faces in 4 of 20. None of those tests had a compound wire or SiO2. ", "lab_check": "Too few measurements could be compared to pass or fail our segregation energies at interfaces. Against the only one, a loosely measured enthalpy at Al's interface with Al₂O₃, r²SCAN bound the guest too weakly, by 57% of the measured size.", "clean_interface": {"method": "r²SCAN", "surface_cells_of_wire_and_partner": [4, 3], "angle_between_their_shortest_lattice_vectors_deg": 30.0, "wire_strain_percent": 0, "partner_principal_strains_percent": [-2.4, -2.4], "wire_thickness_A": 14.7, "partner_thickness_A": 9.6, "wire_atoms_in_a_full_layer": 12, "wire_atoms_added_at_the_interface": 0, "wires_outer_layers": [{"atoms": 12, "spacing_from_the_partners_first_layer_A": 2.27}], "pairs_across_the_interface": {"Cu-N": {"shortest_A": 3.52}, "Cu-Ti": {"shortest_A": 2.5, "within_3.5_A": {"pairs_per_nm2": 54.2, "mean_A": 2.87}}}, "work_of_separation_J_m2": 3.65, "work_of_parting_one_layer_within_the_wire_J_m2": 3.0, "found_by": "learned potentials' searches over translations and the number of the wire's atoms, with the lowest forms relaxed in r²SCAN. The orientation and termination were chosen, and the interface was kept sharp."}, "in_the_perfect_crystal": [{"form": "in place of Cu", "r²SCAN": {"site_without_the_guest": {"neighbours": "12 Cu at a mean 2.53 Å", "Voronoi_volume_A3": 11.4}, "guest_to_neighbours_A": {"Cu": [2.58, 2.58, 2.58, 2.58, 2.58, 2.58, 2.58, 2.58, 2.58, 2.58, 2.58, 2.58]}, "guest_Voronoi_volume_A3": 12.2, "largest_move_of_the_host_A": 0.06, "guest_Bader_charge_e": 1.59, "guest_Hirshfeld_moment_muB": 0.0}, "PBEsol": {"guest_Hirshfeld_moment_muB": 0.0}, "RPBE": {"guest_Hirshfeld_moment_muB": 0.0}}], "at_the_interface": [{"form": "in place of Cu, 3.2 Å from the plane", "such_places_per_nm2": 13.55, "r²SCAN": {"site_without_the_guest": {"neighbours": "12 Cu at a mean 2.54 Å", "Voronoi_volume_A3": 11.5}, "guest_to_neighbours_A": {"Cu": [2.54, 2.54, 2.56, 2.58, 2.58, 2.58, 2.59, 2.61, 2.61, 2.62, 2.64, 2.64]}, "guest_Voronoi_volume_A3": 12.3, "largest_move_of_the_host_A": 0.13, "guest_Bader_charge_e": 1.58, "guest_Hirshfeld_moment_muB": 0.0, "segregation_energy_eV": -0.01}, "PBEsol": {"guest_Hirshfeld_moment_muB": 0.0}, "RPBE": {"guest_Hirshfeld_moment_muB": 0.0}}, {"form": "in place of Cu, 3.2 Å from the plane (the tightest site)", "such_places_per_nm2": 4.52, "r²SCAN": {"site_without_the_guest": {"neighbours": "12 Cu at a mean 2.53 Å", "Voronoi_volume_A3": 11.4}, "guest_to_neighbours_A": {"Cu": [2.55, 2.55, 2.55, 2.59, 2.59, 2.59, 2.59, 2.59, 2.6, 2.6, 2.6, 2.6]}, "guest_Voronoi_volume_A3": 12.2, "largest_move_of_the_host_A": 0.09, "guest_Bader_charge_e": 1.58, "guest_Hirshfeld_moment_muB": 0.0, "segregation_energy_eV": 0.02}}, {"form": "in place of Cu, 1.2 Å from the plane (the roomiest site)", "such_places_per_nm2": 13.55, "r²SCAN": {"site_without_the_guest": {"neighbours": "9 Cu at a mean 2.54 Å and 2 Ti at a mean 2.81 Å", "Voronoi_volume_A3": 12.5}, "guest_to_neighbours_A": {"Cu": [2.47, 2.5, 2.55, 2.59, 2.59, 2.6, 2.6, 2.61, 2.67], "Ti": [2.66, 3.2, 3.22]}, "guest_Voronoi_volume_A3": 13.3, "largest_move_of_the_host_A": 0.1, "guest_Bader_charge_e": 1.55, "guest_Hirshfeld_moment_muB": 0.0, "segregation_energy_eV": 0.18}}, {"form": "in place of Cu, 1.1 Å from the plane", "such_places_per_nm2": 4.52, "r²SCAN": {"site_without_the_guest": {"neighbours": "9 Cu at a mean 2.55 Å and 3 Ti at a mean 2.75 Å", "Voronoi_volume_A3": 12.3}, "guest_to_neighbours_A": {"Cu": [2.46, 2.47, 2.47, 2.58, 2.58, 2.58, 2.68, 2.68, 2.68], "Ti": [2.89, 2.9, 2.9]}, "guest_Voronoi_volume_A3": 13.0, "largest_move_of_the_host_A": 0.11, "guest_Hirshfeld_moment_muB": 0.0, "segregation_energy_eV": 0.23}}, {"form": "interstitial, 1.3 Å from the plane", "such_places_per_nm2": 4.52, "r²SCAN": {"nearest_site_of_the_clean_cell_A": 1.45, "guest_to_neighbours_A": {"Cu": [2.35, 2.42, 2.42, 2.42, 2.59, 2.6, 2.6], "Ti": [2.96, 2.97, 2.97]}, "guest_Voronoi_volume_A3": 13.2, "largest_move_of_the_host_A": 0.99, "guest_Hirshfeld_moment_muB": 0.0, "segregation_energy_eV": 1.38}}, {"form": "near a site of Cu, whose atom it has pushed into a hole, 1.3 Å from the plane", "such_places_per_nm2": 13.55, "r²SCAN": {"site_without_the_guest": {"neighbours": "9 Cu at a mean 2.54 Å and 2 Ti at a mean 2.81 Å", "Voronoi_volume_A3": 12.5}, "guest_off_that_site_A": 0.89, "guest_to_neighbours_A": {"Cu": [2.37, 2.41, 2.41, 2.41, 2.44, 2.63, 2.65, 2.71, 2.87], "Ti": [2.81, 2.92, 3.46, 3.51]}, "guest_Voronoi_volume_A3": 12.6, "largest_move_of_the_host_but_for_the_pushed_atom_A": 0.91, "guest_Bader_charge_e": 1.56, "guest_Hirshfeld_moment_muB": 0.0, "segregation_energy_eV": 1.42}}], "lowest_form": {"segregation_energy_eV": {"r²SCAN": -0.01, "PBEsol": -0.02, "RPBE": -0.06}, "agreement": "In RPBE the interface binds the guest. In r²SCAN and PBEsol the value is within 0.05 eV of zero. They span 0.05 eV, or 83% of the largest."}, "cohesion": {"method": "The cell is parted between its two materials by 13 Å of vacuum, with a dipole correction, and relaxed. The change in the work of separation is the guest's energy on the faces less that in its lowest form at the interface (Rice and Wang's measure), so a positive one strengthens it and a negative one embrittles it. This is ideal brittle parting, with no plasticity, and it matters only as far as the guest gathers there. r²SCAN relaxed 4 of the potential's forms on the faces. The two materials stay joined at the cell's second interface.", "lab_check": "This sort missed its lab check, of the sign of a guest's effect on adhesion. With the guest in the lowest form that counted on either face, r²SCAN (in some cases r²SCAN+rVV10) had the right sign in 12 of 13 cases where it lowers a measured adhesion, and in 6 of 11 where it raises one (3 of 11 before we found values on oxides' faces unsound, and stopped counting them). With the guest kept on the wire's face those were 9 of 13 and 9 of 11. Most of the measurements are loose, and a bare face can be far more reactive than a real one.", "doubts": ["Some of these results are doubtful; see the notes after them."], "with_the_guest_on_the_face_of_the_wire": {"form": "in place of Cu, 0.6 Å beyond the outermost plane of the face of Cu", "r²SCAN": {"site_without_the_guest": {"neighbours": "9 Cu at a mean 2.52 Å"}, "guest_off_that_site_A": 0.56, "guest_to_neighbours_A": {"Cu": [2.63, 2.63, 2.63, 2.63, 2.63, 2.63, 2.93, 2.93, 2.93]}, "largest_move_of_the_host_A": 0.06, "guest_Bader_charge_e": 1.48, "guest_Hirshfeld_moment_muB": 0.0, "change_in_work_function_eV": -0.24, "segregation_energy_eV": -0.6}, "PBEsol": {"guest_Hirshfeld_moment_muB": 0.0}, "RPBE": {"guest_Hirshfeld_moment_muB": 0.0}, "change_in_work_of_separation_eV_per_guest": {"r²SCAN": -0.59, "PBEsol": -0.61, "RPBE": -0.3}, "at_this_coverage": {"r²SCAN": {"J_m2": -0.14, "percent_of_the_clean_work": -3.9}}, "agreement": "The methods agree on the sign. In r²SCAN, PBEsol and RPBE it lowers the work of separation of the interface. They span 0.31 eV, or 51% of the largest."}, "with_the_guest_on_the_face_of_the_other_material": {"form": "added, 2.3 Å beyond the outermost plane of the face of TiN", "r²SCAN": {"guest_to_neighbours_A": {"Ti": [2.87, 2.87, 2.87], "N": [3.84, 3.84, 3.85]}, "largest_move_of_the_host_A": 0.03, "guest_Hirshfeld_moment_muB": 0.08, "change_in_work_function_eV": -1.05, "segregation_energy_eV": -0.25}, "PBEsol": {"guest_Hirshfeld_moment_muB": 0.01}, "RPBE": {"guest_Hirshfeld_moment_muB": 0.02}, "change_in_work_of_separation_eV_per_guest": {"r²SCAN": -0.25, "PBEsol": -0.33, "RPBE": -0.04}, "at_this_coverage": {"r²SCAN": {"J_m2": -0.06, "percent_of_the_clean_work": -1.7}}, "agreement": "In r²SCAN and PBEsol it lowers the work of this parting, which isn't the easiest. In RPBE the value is within 0.05 eV of zero. They span 0.29 eV, or 88% of the largest."}, "notes_on_the_results": {"doubts": ["In r²SCAN, PBEsol and RPBE, on the faces, the cell without the guest is magnetic, and the guest can change its moments.", "The clean Cu parts more easily within itself, so this isn't where the joint would break, and its own atoms may also gain by staying on the other face."]}}, "structure": {"about": "The lowest form at the interface, relaxed in r²SCAN, in Å, from the guest outwards. The interface is normal to z.", "cell": [[7.585, 4.379, 0.0], [-7.585, 4.379, 0.0], [0.0, 0.0, 24.258]], "atoms": "Mg 0.00 0.00 0.00; Cu -0.11 1.42 2.10; Cu 1.28 -2.20 -0.04; Cu -1.35 -2.18 -0.04; Cu -2.57 0.06 -0.03; Cu 2.58 0.05 -0.03; Cu -0.02 -1.44 -2.14; Cu 1.23 2.28 -0.04; Cu 1.27 0.79 -2.13; Cu -1.30 2.26 -0.04; Cu -1.30 0.79 -2.14; Cu -1.32 -0.69 2.18; Cu 1.43 -0.74 2.10; Cu -0.08 -2.74 2.02; Cu 2.41 1.59 2.02; Cu 2.49 -1.40 -2.10; Cu -2.54 -1.40 -2.10; Cu -0.03 2.96 -2.10; Cu -2.60 1.59 2.02; Cu -3.71 -0.73 2.04; Cu 3.75 -2.14 -0.03; Cu 0.00 -4.32 -0.03; Cu 1.24 -3.61 -2.11; Cu -1.28 -3.62 -2.10; Cu -1.16 3.70 2.04; Cu -3.82 -2.15 -0.04; Ti 0.36 -0.63 4.34; Cu 3.79 0.79 -2.11; Cu 1.24 -0.67 -4.18; Cu 3.81 -0.70 2.13; Cu -1.29 -0.67 -4.18; Cu -3.82 0.79 -2.10; Cu -0.02 1.52 -4.18; Ti -2.12 0.80 4.33; Ti 0.41 2.32 4.35; Cu 5.05 0.01 -0.03; Cu -5.07 0.01 -0.03; Cu -0.02 -2.88 -4.18; Cu 2.52 1.52 -4.18; Cu -2.56 1.52 -4.18; Ti -2.12 -2.07 4.34; Ti 2.94 0.79 4.33; Cu 4.97 1.39 2.05; N -0.44 0.83 5.50; Cu 5.02 -1.41 -2.11; Ti 2.94 -2.07 4.34; Ti 0.41 -3.58 4.32; Cu 2.50 -2.86 -4.16; Cu 3.76 -0.67 -4.16; Cu -2.55 -2.86 -4.16; Cu -5.07 -1.41 -2.11; Cu -5.11 1.37 2.06; Cu -3.81 -0.67 -4.16; N -0.44 -2.11 5.49; N 2.07 -0.64 5.49; Cu -0.03 0.07 -6.23; N -2.99 -0.64 5.49; N 2.09 2.27 5.49; Ti -4.69 -0.64 4.33; N -2.97 2.27 5.49; N -0.46 3.75 5.49; Cu 1.24 -2.12 -6.23; Cu -1.28 -2.12 -6.23; Cu 2.50 0.06 -6.23; Cu -6.35 -0.68 2.13; Cu -2.56 0.06 -6.23; Cu 1.24 2.26 -6.23; Cu -1.29 2.26 -6.23; Ti -1.29 -0.64 6.72; Ti 1.24 0.82 6.71; Ti 5.42 -0.64 4.33; Ti 1.24 -2.10 6.71; Ti -1.29 2.28 6.71; N 4.61 0.83 5.49; Cu 6.29 -0.68 -4.16; Cu 3.77 -2.12 -6.23; Cu -0.03 -4.32 -6.23; Cu -3.81 -2.12 -6.23; Cu -6.34 -0.68 -4.17; Ti -1.29 -3.56 6.71; Ti 3.77 -0.64 6.71; Ti -3.82 0.82 6.71; N -5.50 0.83 5.49; Ti -3.82 -2.10 6.71; Cu 5.03 0.07 -6.22; N 0.39 -0.64 7.98; Cu -5.08 0.07 -6.22; N -2.14 0.82 7.98; N 0.39 2.28 7.98; Cu -0.02 -1.35 -8.29; Cu 1.24 0.81 -8.28; Cu -1.32 0.80 -8.29; N -2.13 -2.10 7.98; N 2.92 0.82 7.98; N 0.39 -3.56 7.98; N 2.92 -2.10 7.98; Cu 2.52 -1.40 -8.29; Cu -2.53 -1.40 -8.29; Cu 0.00 2.98 -8.29; Cu 1.21 -3.58 -8.29; Cu -1.29 -3.57 -8.28; Cu 3.74 0.80 -8.29; Cu -3.82 0.81 -8.28; Ti -6.35 -0.63 6.72; N -4.66 -0.64 7.98; Ti -0.45 0.83 9.25; Ti -0.45 -2.10 9.25; Ti 2.07 -0.64 9.25; N 5.45 -0.64 7.98; Ti -2.98 -0.64 9.25; Ti 2.08 2.28 9.25; Cu 5.04 -1.35 -8.28; Cu -5.07 -1.35 -8.28; Ti -2.98 2.28 9.25; Ti -0.45 3.74 9.25; Ti 4.61 0.83 9.25; Cu -0.09 1.43 -10.35; Cu 1.37 -0.63 -10.35; Cu -1.29 -0.64 -10.42; N -1.29 -0.64 10.44; N 1.24 0.82 10.49; Cu -0.10 -2.71 -10.35; Cu 2.43 1.67 -10.35; N 1.24 -2.10 10.49; Ti -5.50 0.83 9.25; Cu -2.63 1.67 -10.35; N -1.29 2.28 10.49; Cu -3.69 -0.63 -10.35; Cu 2.44 -2.95 -10.35; Cu 3.76 -0.64 -10.42; N 3.76 -0.64 10.44; N -1.29 -3.56 10.49; N -3.82 0.82 10.49; N -3.82 -2.10 10.49; Cu 4.96 1.43 -10.35; Ti 0.36 -0.64 11.63; Ti -2.12 0.80 11.63; Ti 0.41 2.31 11.63; Ti -2.12 -2.07 11.63; Ti 2.94 0.80 11.63; Ti 2.94 -2.07 11.63; Ti 0.41 -3.58 11.63; Cu 6.43 -0.63 -10.35; Cu -6.35 -0.64 -10.42; N -6.35 -0.64 10.44; Ti -4.69 -0.64 11.63; Ti 5.42 -0.64 11.63"}, "run_times": ["relaxations with the learned potential PET-MAD, which propose the guest's sites, 3 runs (108 to 147 atoms): 161 to 395 s each on 16 vCPUs (AMD EPYC).", "r²SCAN relaxation, 14 runs (108 to 148 atoms): 95 to 1,683 s each on 8 vCPUs (AMD EPYC, Intel Xeon).", "r²SCAN single point, with a search for lower electronic states, in the DFT code, 5 runs (108 to 147 atoms): 36 to 226 s each on one H200.", "r²SCAN single point, with a search for lower electronic states, in the DFT code, 7 runs (108 to 148 atoms): 745 to 1,361 s each on 16 vCPUs (AMD EPYC).", "PBEsol stresses of the perfect crystal, for its lattice, in the DFT code (1 atoms): 4 s on 16 vCPUs (AMD EPYC).", "PBEsol single point, with a search for lower electronic states, in the DFT code (108 atoms): 350 s on 16 vCPUs (Intel Xeon).", "PBEsol single point, with a search for lower electronic states, in the DFT code, 6 runs (108 to 147 atoms): 22 to 81 s each on one H200.", "RPBE stresses of the perfect crystal, for its lattice, in the DFT code (1 atoms): 5 s on 16 vCPUs (AMD EPYC).", "RPBE single point, with a search for lower electronic states, in the DFT code (108 atoms): 466 s on 16 vCPUs (Intel Xeon).", "RPBE single point, with a search for lower electronic states, in the DFT code (108 atoms): 30 s on one H100.", "RPBE single point, with a search for lower electronic states, in the DFT code, 5 runs (147 atoms): 28 to 76 s each on one H200.", "r²SCAN relaxation (147 atoms): 54 s on one H100.", "r²SCAN relaxation, in which at least one calculation stopped for want of memory, 2 runs: 1,753 to 1,797 s each on 16 vCPUs (Intel Xeon).", "r²SCAN relaxation, 2 runs (148 atoms): 1,320 to 1,419 s each on 32 vCPUs (Intel Xeon).", "r²SCAN relaxation, 3 runs (147 atoms): 30 to 36 s each on one H200.", "r²SCAN single point, with a search for lower electronic states, in the DFT code (148 atoms): 4,452 s on 32 vCPUs (AMD EPYC).", "PBEsol single point, with a search for lower electronic states, in the DFT code (148 atoms): 1,854 s on 32 vCPUs (Intel Xeon).", "RPBE single point, with a search for lower electronic states, in the DFT code (148 atoms): 5,356 s on 32 vCPUs (Intel Xeon)."]}